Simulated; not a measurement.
{"formula": "C18H10Ca2CuO14", "space_group": "P-1", "property": "orbital make-up of the electronic states", "method": {"name": "r²SCAN+rVV10, with Löwdin's projections of the states", "program": "our DFT code", "known_error": "In our tests on 61 crystals, our DFT code and VASP agreed within 0.05 eV on a centre and 1 point on a share nine times in ten, but another choice of orbitals often changes a share by 10 to 60% of itself, and typically moves a centre by 0.1 eV, or by 0.3 for an early metal's d and 0.7 for a metal's p."}, "notes": ["Our DFT code projects the states on free atoms' orbitals, made orthogonal by Löwdin's method, and our own script averages over energy, so counts and shares are approximate.", "A shell's centre is the mean energy of the middle 80% of its filled states, over all its element's atoms, and its marks are the means around their 10% and 90% points. Its count includes its share of the bonds, so a formally empty shell has one too.", "What a shell has below the lowest energy that is counted, as in the 2s bands of N, O and F, is left out, so its count can be short.", "Energies are from the valence-band top, and states are counted down to −12 eV. A shell may have gaps between its marks, so its centre is a mean and needn't be a level. Weight in a distant band can pull a mark far out, and the centre too.", "The shares of the highest filled and the lowest empty state are means over any states that are degenerate with them. Those within 0.3 eV can differ, since a flatter band nearby can outweigh that state.", "The rest of the states lies in shells that aren't named, such as most elements' outer s, or in no orbital, as between the atoms. Most metals' empty p shells aren't projected on, so their neighbours' counts and shares take in part of that weight.", "The empty d shell of Ca is projected on for the shares, and not for the counts.", "The d shell of Ca is wide enough to take in part of the neighbours' states, so its weight in the filled states can be too high.", "The remaining notes are on the crystal's structure and ground state.", "r²SCAN binds monovalent Cu in oxides too weakly against divalent Cu and the metal, by about 0.1 eV for each Cu atom in our test against measurement. So it makes Cu₂O unstable against CuO and Cu, though the real one is stable.", "Without a U, the gap in r²SCAN+rVV10 of a compound with moments on an open d shell can be several times too narrow.", "r²SCAN+rVV10 can choose the wrong magnetic order, or give one to a crystal that really has none."], "caution": "The crystal's structure or ground state is in some doubt; see the notes after the results.", "values": {"filled_shells": {"Cu 3d": {"electrons_per_atom": 9.3, "centre_eV": -1.95, "lower_mark_eV": -4.2, "upper_mark_eV": -0.7}, "H 1s": {"electrons_per_atom": 0.6, "centre_eV": -6.08, "lower_mark_eV": -9.7, "upper_mark_eV": -3.4}, "C 2p": {"electrons_per_atom": 2.5, "centre_eV": -5.06, "lower_mark_eV": -9.9, "upper_mark_eV": -1.0}, "O 2p": {"electrons_per_atom": 4.8, "centre_eV": -3.46, "lower_mark_eV": -7.4, "upper_mark_eV": -0.8}}, "shares_within_0.3_eV_of_the_valence_band_top_percent": {"O 2p": 53, "Cu 3d": 22, "C 2p": 22, "the rest": 3}, "shares_within_0.3_eV_of_the_conduction_band_bottom_percent": {"Cu 3d": 60, "O 2p": 31, "C 2p": 4, "the rest": 5}, "shares_of_the_highest_filled_state_percent": {"O 2p": 60, "Cu 3d": 27, "C 2p": 9, "the rest": 3}, "shares_of_the_lowest_empty_state_percent": {"Cu 3d": 60, "O 2p": 30, "C 2p": 4, "the rest": 5}, "other_spins_edge_below_the_valence_band_top_eV": 0.25, "other_spins_edge_above_the_conduction_band_bottom_eV": 1.22, "top_and_bottom_have_opposite_spins": true}, "structure": {"cell": {"a": 6.497, "b": 8.729, "c": 8.873, "alpha": 103.27, "beta": 110.47, "gamma": 92.68}, "sites": [["Ca", "2i", 0.3641, 0.206, 0.4122], ["Cu", "1a", 0, 0, 0], ["H", "2i", 0.0682, 1.0076, 0.6852], ["H", "2i", 0.1077, 0.8347, 0.6096], ["H", "2i", 0.1664, 0.3267, 0.7251], ["H", "2i", 0.3055, 0.5807, 0.2312], ["H", "2i", 0.3355, 0.8329, 0.8753], ["C", "2i", 0.1845, 0.292, 0.0309], ["C", "2i", 0.2099, 0.4377, 0.8212], ["C", "2i", 0.229, 0.4388, 0.9823], ["C", "2i", 0.2524, 0.5792, 0.7827], ["C", "2i", 0.268, 0.5722, 0.6169], ["C", "2i", 0.2904, 0.5817, 0.1058], ["C", "2i", 0.3019, 0.7226, 0.9043], ["C", "2i", 0.3219, 0.7235, 0.0662], ["C", "2i", 0.3754, 0.8746, 0.1978], ["O", "2i", 0.0057, 0.0993, 0.3738], ["O", "2i", 0.1084, 0.161, 0.9157], ["O", "2i", 0.2151, 0.3035, 0.1795], ["O", "2i", 0.2709, 0.4392, 0.5287], ["O", "2i", 0.301, 0.9988, 0.1558], ["O", "2i", 0.2884, 0.7025, 0.578], ["O", "2i", 0.4905, 0.8829, 0.3459]], "relaxed_in": "r²SCAN+rVV10", "starting_structure": "a measured one from the Crystallography Open Database"}, "ground_state": {"method": "r²SCAN+rVV10", "program": "our DFT code", "energy_above_hull_meV_per_atom": 148, "magnetic_order": "ferromagnetic", "kind_of_order_is_decided_in_this_method": false}, "notes_on_the_results": {"notes": ["The remaining notes are on the crystal's structure and ground state.", "The magnetic order is undecided, since the lowest states are too close to rank with confidence."]}, "run_times": {"this_property": ["Our DFT code, r²SCAN+rVV10 single point with density of states, 2 runs (45 atoms, 36 k-points, 441-point k-mesh for the density of states, spin-polarised): 3.8 to 4.4 min each on 16 vCPUs (AMD EPYC).", "Of these, the runs added for the analysis of the shells (methods run: r²SCAN+rVV10) used 60 vCPU-minutes.", "Of these, the runs added for the analysis of the band edges (methods run: r²SCAN+rVV10) used 70 vCPU-minutes.", "A calculation may also rest on runs that weren't added for it."]}}